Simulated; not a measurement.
{"formula": "Ba2ZnSb2", "space_group": "Ibam", "property": "large polarons", "method": {"name": "r²SCAN+rVV10, by Fröhlich's model and Feynman's solution of it, from the band masses, the Born charges and the vibrations at Γ, with the response to a field in r²SCAN", "program": "dft", "known_error": "In our tests on six simple semiconductors and halides, the electrons' coupling lay within 20% of the value that follows from measurements in five (listed by Devreese, arXiv:cond-mat/0004497) and was half of it in CuCl (whose measured phonon we took from memory), and holes, edges of d or f bands and compounds of Pb, Bi or Po weren't tested."}, "notes": ["Spin–orbit coupling is left out. Where an edge is made of the levels of Sb, other than s levels, it can change that carrier's mass severalfold, and the other values change with the mass.", "Masses are in electron masses, at the polar phonons' energy from each band edge, and α is the Fröhlich coupling. The model leaves out short-range forces, which can trap a carrier whatever its α.", "Here k is in the reciprocal vectors of the cell that is given.", "The remaining notes are on the crystal's structure and ground state.", "Without spin–orbit coupling, a narrow gap in r²SCAN+rVV10 of a compound of Sb, Te, Hg or Tl can be too wide as well as too narrow.", "With spin–orbit coupling a gap in r²SCAN+rVV10 is usually too narrow, so it needn't be nearer the real one than the gap without."], "caution": "Some of these results are doubtful; see the notes after them.", "values": {"electron_frohlich_coupling": 1.08, "electron_polaron_binding_meV": 19, "electron_polaron_mass_m_e": 0.84, "hole_frohlich_coupling": 0.947, "hole_polaron_binding_meV": 17, "hole_polaron_mass_m_e": 0.61, "mean_longitudinal_polar_phonon_meV": 17}, "structure": {"cell": {"a": 7.197, "b": 14.161, "c": 6.967}, "sites": [["Ba", "8j", 0.2038, 0.3632, 0], ["Zn", "4a", 0, 0, 0.25], ["Sb", "8j", 0.2054, 0.1104, 0]], "relaxed_in": "r²SCAN+rVV10", "starting_structure": "a measured one from the Crystallography Open Database"}, "ground_state": {"method": "r²SCAN+rVV10", "program": "dft", "energy_above_hull_meV_per_atom": 0, "magnetic_order": "none"}, "notes_on_the_results": {"notes": ["ε∞ is 10.15 and ε₀ is 18.6, and 1/ε∞ − 1/ε₀, as a mean over directions, is 0.0446. The longitudinal polar modes that screen most lie between 13 and 21 meV.", "Electrons, at the zone-boundary point k = (0, 1, 0): the conductivity mass is 0.68, and α uses ⟨√m⟩² = 0.72. Summed over the polar modes, α is 1.08, and with a mean phonon of 17 meV the length √(ħ/2mω) is 17.5 Å. The polaron is bound by 18.9 meV, and its mass is 0.84. With the band's anisotropy, the coupling adds to the polaron's mass, to first order, as α = 1.20 would in a round band. By direction and band, the masses run from about 0.45 to 2.0 or more, so one mass stands for them only roughly.", "Holes, at Γ: the conductivity mass is 0.48, and α uses ⟨√m⟩² = 0.56, over 2 bands. Summed over the polar modes, α is 0.95, and with a mean phonon of 17 meV the length √(ħ/2mω) is 19.7 Å. The polaron is bound by 16.6 meV, and its mass is 0.61. With the band's anisotropy, the coupling adds to the polaron's mass, to first order, as α = 1.35 would in a round band. By direction and band, the masses run from about 0.12 to 3.2 or more, so one mass stands for them only roughly.", "Each band within 0.12 eV of an edge is calculated out to 0.4 Å⁻¹ from it, and interpolated smoothly between the calculated directions. The conductivity mass is from the carriers' mean squared speed in those bands, by Boltzmann's weights. Their kT is set to two fifths of the phonons' energy, so that a parabolic band's current would be carried at that energy.", "For the coupling and the range of masses, a band is taken as a parabola in each direction, which understates α and the polaron's mass where it flattens further out. Where it doesn't reach the phonons' energy, the parabola is fitted where it comes nearest to that, and is rough. In the coupling, a split-off band counts by its Boltzmann factor at 300 K, or is left out if it's over 0.04 eV away and flat in some direction. A polaron's mass is the conductivity mass times the factor that Feynman's whole solution gives for the ellipsoid that best fits its band.", "With so narrow a calculated gap, ε∞ and a light band's mass can be far off, and the polarons' values with them."]}, "run_times": {"this_property": ["r²SCAN+rVV10 finite-difference Γ-point phonons with their ground state (10 atoms, 128 k-points): 5.4 min on 16 vCPUs (Intel Xeon).", "r²SCAN DFPT permittivity and Born charges with their ground state (10 atoms, 128 k-points, 320-point k-mesh for the field's response in a reduced basis): 5.8 min on 16 vCPUs (AMD EPYC).", "r²SCAN DFPT permittivity and Born charges with their ground state (10 atoms, 432 k-points, 1,008-point k-mesh for the field's response in a reduced basis): 9.7 min on 32 vCPUs (AMD EPYC).", "r²SCAN+rVV10 single point with band energies, 2 runs (10 atoms, 72 k-points, bands at 56 k-points): 12 s each on 16 vCPUs.", "Together these used 8.3 vCPU-hours."]}}